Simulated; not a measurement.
{"formula": "W2TeSe2S", "space_group": "P3m1", "property": "spin–orbit splittings at the band edges", "method": {"name": "r²SCAN with spin–orbit coupling", "program": "dft", "known_error": "In our tests on 11 semiconductors with no atom heavier than tellurium, r²SCAN's split-off energies were typically 5% under the measured ones (in Carrier and Wei, arXiv:cond-mat/0403409), while its gaps are usually too narrow, and its spin splittings have had only one test against measurement (Sakano et al., arXiv:1205.3005)."}, "notes": ["The bands, and so the gap, were made self-consistent with spin–orbit coupling, with no atom moved."], "caution": "The crystal's structure or ground state is in some doubt; see the notes after the results.", "values": {"r²SCAN_gap_without_the_coupling_eV": 0.0, "r²SCAN_gap_with_the_coupling_eV": 0.0}, "structure": {"cell": {"a": 3.318, "c": 26.561}, "sites": [["W", "1a", 0, 0, 0], ["W", "1a", 0, 0, 0.4857], ["W", "1b", "1/3", "2/3", 0.2388], ["W", "1b", "1/3", "2/3", 0.7471], ["Te", "1a", 0, 0, 0.6759], ["Te", "1a", 0, 0, 0.8183], ["Se", "1a", 0, 0, 0.1763], ["Se", "1a", 0, 0, 0.3012], ["Se", "1b", "1/3", "2/3", 0.4232], ["Se", "1b", "1/3", "2/3", 0.5481], ["S", "1b", "1/3", "2/3", 0.057], ["S", "1b", "1/3", "2/3", 0.9429]], "relaxed_in": "r²SCAN+rVV10", "starting_structure": "a calculated one from the Alexandria database"}, "ground_state": {"method": "r²SCAN+rVV10", "program": "dft", "energy_above_hull_meV_per_atom": 54, "magnetic_order": "none"}, "notes_on_the_results": {"notes": ["With the coupling any gap is under 0.05 eV in this functional, so there are no band edges to tell of.", "The remaining notes are on the crystal's structure and ground state.", "In r²SCAN+rVV10, a gap as narrow as this crystal's is often half the real one, or less.", "Spin–orbit coupling takes the ground state's density of states at the Fermi level from 0.00 to 0.03 per eV per atom."]}, "run_times": {"this_property": ["r²SCAN single point, 3 runs (12 atoms): from 11 s (49 k-points) to 25 s (441 k-points) on 4 vCPUs (AMD EPYC), summing to 56 s.", "r²SCAN single point with band energies, 3 runs (12 atoms, 225 k-points): from 11 s (bands at 58 k-points) to 42 s (bands at 388 k-points) on 16 vCPUs (AMD EPYC), summing to 70 s.", "r²SCAN single point with band energies (12 atoms, 225 k-points, bands at 32 k-points): 25 s on 4 vCPUs (AMD EPYC).", "r²SCAN+SOC single point with band energies (12 atoms, 144 k-points, with a search for the band edges over many further k-points): 2.9 min on 16 vCPUs (AMD EPYC).", "Together these used 70 vCPU-minutes."]}}